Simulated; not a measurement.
{"formula": "Cs2SnF6", "space_group": "P-3m1", "property": "Mössbauer parameters", "of": {"nucleus": "119Sn"}, "method": {"name": "r²SCAN", "program": "dft", "known_error": "In our tests its isomer shifts missed 27 measured ones by 0.12 mm/s on average, and its splittings were typically a quarter off, and too large for tin(II)."}, "notes": ["The parameters are for atoms at rest. Velocities are for the γ ray of 23.87 keV. The splitting has the sign of eQVzz, for the excited level's tabulated quadrupole moment Q of −132 mb (Stone, IAEA, INDC(NDS)-0833, 2021).", "The isomer shift is against CaSnO₃ or SnO₂, from the density at the nucleus by a straight line that is fitted to the measured shifts of 27 sites. How well it ranks similar crystals hasn't been tested.", "Spin–orbit coupling is left out, which can move the gradients at and beside Sn. In our tests it moved some heavy elements' by next to nothing, and Bi's in Bi₂Se₃ by over half.", "The remaining notes are on the crystal's structure and ground state.", "The gap of a halide in r²SCAN is typically 25 to 35% too narrow, by our tests."], "caution": "The crystal's structure or ground state is in some doubt; see the notes after the results.", "values": {"sites": {"Sn": {"isomer_shift_mm_per_s": -0.24, "quadrupole_splitting_mm_per_s": -0.24, "Vzz_1e21_V_per_m2": 2.94, "asymmetry": 0, "Vzz_axis": "along c"}}}, "structure": {"cell": {"a": 6.328, "c": 4.998}, "sites": [["Cs", "2d", "1/3", "2/3", 0.3019], ["Sn", "1a", 0, 0, 0], ["F", "6i", 0.1504, 0.8496, 0.7809]], "relaxed_in": "r²SCAN", "starting_structure": "a calculated one from the Materials Project"}, "ground_state": {"method": "r²SCAN", "program": "dft", "energy_above_hull_meV_per_atom": 0, "magnetic_order": "none"}, "notes_on_the_results": {"notes": ["By Löwdin's projections, Sn's valence shell holds 0.71 s and 1.24 p electrons, of which the p orbital along the axis of Vzz holds 0.40 electrons, and the two across it 0.42 each on average. These counts move charge from anions to cations, so they compare only between sites with like neighbours, and to about 0.03 electron. In our tests an imbalance of under 0.2 electron followed the gradient poorly. In a few test crystals an s electron was worth about +3.6 mm/s of shift, and a p electron −0.4.", "The remaining notes are on the crystal's structure and ground state.", "Learned potentials relaxed some other structures of this formula and put them higher, and DFT didn't calculate them, so one may still be lower."]}, "run_times": {"this_property": ["r²SCAN single point with electric field gradients (9 atoms, 243 k-points): 6 s on 4 vCPUs (AMD EPYC).", "r²SCAN single point (9 atoms, 243 k-points): 8 s on 4 vCPUs (AMD EPYC).", "Together these used 56 vCPU-seconds."]}}